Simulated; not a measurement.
{"step": "Al(Me-amd)Cl2* → Al(Me-amd)Cl* + Cl*", "abbreviations": {"Me-amd": "N,N'-dimethylacetamidinate, C4H9N2"}, "face": "η₂-CuAl(001)", "about": "Part of a network of reactions for the thermal atomic layer deposition of CuAl on itself. The slab was cut from the crystal at rev-vdW-DF2's lattice (a = 12.064, b = 4.085, c = 6.914 Å), and is 11.3 Å thick, with its lowest 70% of atoms held and Al and Cu outermost. That cell is monoclinic, with β = 124.9°. In rev-vdW-DF2 it had the lowest surface energy of 43 endings of 6 low-index faces that aren't polar, each in its smallest cell, at chemical potentials midway between those of the film's equilibria with its two neighbouring solids. In rev-vdW-DF2's tests of this slab with Cl, CO and an adatom, a finer k-mesh than the energies' moved an energy of adsorption by up to 0.02 eV (1.6%), a wider cell (where the site was the same) by 0.01 eV (1.1%), and more held layers by 0.05 eV (3.6%), where the percentages are of those energies' mean size. The film is taken to be this form of the crystal, though it may grow in another, or be amorphous.", "method": "Plane-wave PAW DFT in our DFT code. rev-vdW-DF2 made the structures and vibrations, from starts that learned potentials proposed, and r²SCAN+rVV10, optB88-vdW and RPBE are single points on those structures. optB88-vdW is close kin to rev-vdW-DF2, so their agreement shows little, and RPBE has no dispersion, so it binds large fragments too weakly. A star marks what is adsorbed. Each fragment is alone in its cell on a clean face, where a film that grows is crowded and rough. Energies are electronic, with no zero-point energy unless they say so. The slab is Al60Cu55, with its lowest 80 atoms held, in a cell of 1.23 nm² by 30 Å, with a dipole correction. Its k-mesh is 2×2 shifted for structures and 3×3 shifted for energies, which are extrapolated from a Gaussian smearing of 0.2 eV. Each energy had a search for lower electronic states. rev-vdW-DF2's also tested for a magnet, and the other methods have spin only where it found one. Wavenumbers are with the slab held still, so by the reduced mass the stretch of a bond to one of its atoms is too low, by up to about half where that atom is much the lighter. Reactants and products are each at their lowest found, and apart, from runs that aren't among those timed here. Free molecules and solids were relaxed in rev-vdW-DF2 too, in cells and meshes of their own, and each method has one cutoff for them and the slab. Atoms count as bonded within 1.22 times the sum of their covalent radii plus 0.1 Å, and hollows of different stacking aren't told apart.", "search": "The learned potential PET-MAD began 18 scans and 40 guesses with the bonds half made, and refined the lowest, which it also tried at 24 other places. Another learned potential climbed from 32 copies of the lowest tops. DFT tried 4 of the lowest paths, and a lower one may exist. Moves between sites and conformers are taken to be faster than the step. One calculator jumped between all these structures, which is the likely cause of any warning on its trajectory's energy.", "known_errors": ["Against 15 barriers of small molecules on Ru, Rh, Ir and NiAl, derived from measurements (three are those of functionals that match molecular beams, one of them RPBE), the mean absolute error was 0.41 eV (46% of the mean size) in rev-vdW-DF2, 0.50 (55%) in r²SCAN+rVV10, 0.35 (39%) in optB88-vdW and 0.16 (18%) in RPBE. On average rev-vdW-DF2 put the 7 from the gas 0.56 eV (77%) too low, the 5 splittings on the surface 0.29 eV (31%) too low and the 3 recombinations 0.28 eV (22%) too high. In rev-vdW-DF2, 29 differences between them of over 0.2 eV (0.87 on average) were 58% off, and 86% had the right sign. So rev-vdW-DF2 missed our pass mark (0.2 eV and 25%, with differences under 50% off and 85% right in sign). RPBE met it. Trends between faces are barely tested. No measured case had a halogen, a precursor or a large ligand, or was on Mo or a silicide.", "In all 26 whole reactions that were checked against tabulated enthalpies (of metal halides, carbonyls and RuO₄), all four methods put the way from the gaseous precursor to the film too far uphill, by a mean 1.6 to 1.9 eV a molecule (47% to 57% of the mean size). Their spread doesn't show this error, and how it's shared among the steps is unknown.", "A random 162 steps were searched again on PET-MAD alone, about three times as hard and from another seed. In rev-vdW-DF2 its top was over 0.1 eV lower (about 14% of a typical barrier) in 24, and that much higher in 11. Only 10 of the lower ones were converged saddles that lead to the products, and those were at most 0.5 eV lower.", "As a test of the program alone, VASP made r²SCAN+rVV10 single points on the same structures for 1099 steps of smaller fragments without spin. Its barriers differed from our DFT code's by a mean 0.004 eV (0.6% of their mean size), and by at most 0.03."], "outcome": "The top is a saddle that was converged on DFT's forces, with a negative curvature along its mode. DFT relaxations from its two sides gave the structures before and after it. Those could stop at 0.05 eV/Å, so either may be a shelf and no true minimum.", "top_above_the_reactants_eV": {"r²SCAN+rVV10": 0.46, "optB88-vdW": 0.23, "RPBE": 0.48}, "top_above_the_free_molecule_eV": {"rev-vdW-DF2": -1.76, "r²SCAN+rVV10": -1.74, "optB88-vdW": -1.95, "RPBE": -0.11, "range": "1.84 eV, 132% of their mean size (0.21 eV without RPBE)", "signs": "agree"}, "reaction_energy_eV": {"rev-vdW-DF2": -0.54, "r²SCAN+rVV10": -0.48, "optB88-vdW": -0.63, "RPBE": -0.33, "range": "0.30 eV, 61% of their mean size (0.15 eV without RPBE)", "signs": "agree"}, "rates": {"about": "By transition-state theory, at kT/h over the highest in free energy of the top and the two sides, with no tunnelling, diffusion or count of equivalent paths. Where two fragments meet, a constant is per site, and is to be multiplied by both coverages. The adsorbate's atoms vibrate harmonically on a rigid slab, with imaginary modes and those under 50 cm⁻¹ raised to that, which understates the entropy of what is loosely bound.", "°C": [200, 300, 400], "forward": {"rev-vdW-DF2_zero_point_change_to_the_top_eV": -0.02, "rev-vdW-DF2_prefactor_over_the_top_at_300_°C_per_s": "2.1e+12", "log10_rate_constant_per_s": {"rev-vdW-DF2": [9.4, 9.9, 10.3], "r²SCAN+rVV10": [7.7, 8.5, 9.1], "optB88-vdW": [10.1, 10.5, 10.8], "RPBE": [7.5, 8.3, 8.9], "range": [2.6, 2.2, 1.9], "range_without_RPBE": [2.4, 2.0, 1.7]}}, "backward": {"rev-vdW-DF2_zero_point_change_to_the_top_eV": 0.02, "rev-vdW-DF2_prefactor_over_the_top_at_300_°C_per_s": "1.1e+13", "log10_rate_constant_per_s": {"rev-vdW-DF2": [3.9, 5.5, 6.6], "r²SCAN+rVV10": [2.8, 4.7, 5.9], "optB88-vdW": [3.7, 5.3, 6.5], "RPBE": [4.2, 5.8, 6.9], "range": [1.4, 1.1, 1.0], "range_without_RPBE": [1.1, 0.8, 0.7]}}, "from_the_gas": {"about": "Of an ideal gas that is trapped at every collision, and then either leaves or takes this step, on 15 sites a nm².", "collisions_per_site_and_s_at_10_Pa": [6000.0, 5400.0, 5000.0], "log10_chance_per_collision": {"rev-vdW-DF2": [0.0, 0.0, 0.0], "r²SCAN+rVV10": [0.0, 0.0, 0.0], "optB88-vdW": [0.0, 0.0, 0.0], "RPBE": [-7.1, -7.1, -7.1], "range": [7.1, 7.1, 7.1], "range_without_RPBE": [0.0, 0.0, 0.0]}}}, "in_rev-vdW-DF2": {"apart": {"Al(Me-amd)Cl2*": "Al to 3 Al and 1 Cu; N to 1 Al; Cl to 1 Al (×2)", "Al(Me-amd)Cl*": "Al to 2 Al and 1 Cu; N to 1 Al (×2); C to 1 Al", "Cl*": "Cl to 1 Al"}, "along_the_path": {"before": {"eV_against_the_top_on_the_structures_mesh": -0.17, "parting_Al1–Cl17_Å": 2.37, "bonded": "Al to 1 Al; N to 1 Al (×2); Cl to 1 Al"}, "top": {"eV_against_the_top_on_the_structures_mesh": 0.0, "parting_Al1–Cl17_Å": 3.28, "bonded": "Al to 1 Al; N to 1 Al (×2); Cl to 1 Al"}, "after": {"eV_against_the_top_on_the_structures_mesh": -0.29, "parting_Al1–Cl17_Å": 4.59, "bonded": "Al to 2 Al and 1 Cu; N to 1 Al (×2); Cl to 1 Al"}}, "at_the_top": {"bonds_to_the_slab_Å": {"Al1–Al(s)": [2.49], "N6–Al(s)": [2.01], "N12–Al(s)": [2.12], "Cl17–Al(s)": [2.24]}, "own_bonds_Å": {"C2–N6": 1.48, "N6–C7": 1.32, "C7–C8": 1.5, "Al1–N12": 2.03, "C7–N12": 1.41, "N12–C13": 1.5, "Al1–Cl18": 2.16}, "bader_charge_e": -1.66, "bader_charges_e": {"Al1": 1.02, "C2": 0.3, "N6": -1.35, "C7": 0.94, "C8": 0.01, "N12": -1.46, "C13": 0.24, "Cl17": -0.85, "Cl18": -0.82}, "work_function_eV": {"clean": 4.09, "with_it": 3.86}, "largest_move_of_a_slab_atom_Å": 0.44, "wavenumbers_cm-1": "50i 59 62 74 81 88 104 113 123 142 173 208 216 239 250 270 306 312 351 425 444 478 505 558 593 793 922 994 1001 1073 1081 1093 1110 1136 1260 1343 1377 1400 1406 1417 1433 1438 1444 1464 1517 2920 2932 2943 2977 3004 3011 3014 3030 3074", "structure_Å": "Al1 0.00 0.00 2.19; C2 3.40 -2.58 2.85; H3 3.08 -3.54 2.42; H4 4.50 -2.54 2.77; H5 3.09 -2.54 3.90; N6 2.75 -1.50 2.07; C7 2.76 -0.29 2.60; C8 3.60 0.03 3.79; H9 3.00 0.00 4.71; H10 4.02 1.04 3.71; H11 4.43 -0.67 3.90; N12 1.90 0.70 2.09; C13 1.89 1.98 2.89; H14 1.65 1.78 3.94; H15 1.12 2.63 2.47; H16 2.85 2.50 2.81; Cl17 -1.60 2.86 2.36; Cl18 -0.08 -0.68 4.24; Al(s) -1.24 -0.22 0.04; Al(s) 2.32 -2.15 0.22; Al(s) 2.13 1.31 0.08; Al(s) -1.41 3.42 0.20"}}, "notes": ["No barrier was sought between the gas and its adsorbed state."], "run_times": ["a search for a fragment's poses with the learned potential PET-MAD (133 atoms): 1,213 s on 16 vCPUs (AMD EPYC).", "a search for a step's saddles with the learned potential PET-MAD (133 atoms): 1,234 s on 16 vCPUs (AMD EPYC).", "rev-vdW-DF2 search for a saddle and its ends in our DFT code, with the learned potential PET-MAD choosing the steps, 2 runs (133 atoms): 839 to 1,722 s each on 16 vCPUs (AMD EPYC).", "rev-vdW-DF2 relaxation of a slab in our DFT code (115 atoms): 109 s on 16 vCPUs (Intel Xeon).", "rev-vdW-DF2 single point on a slab in our DFT code, with a search for lower electronic states, 3 runs (115 to 133 atoms): 36 to 682 s each on 16 vCPUs (AMD EPYC, Intel Xeon).", "r²SCAN+rVV10 single point on a slab in our DFT code, with a search for lower electronic states, 2 runs (115 to 133 atoms): 228 to 533 s each on 16 vCPUs (AMD EPYC, Intel Xeon).", "optB88-vdW single point on a slab in our DFT code, with a search for lower electronic states, 2 runs (115 to 133 atoms): 110 to 135 s each on 16 vCPUs (AMD EPYC, Intel Xeon).", "RPBE single point on a slab in our DFT code, with a search for lower electronic states, 2 runs (115 to 133 atoms): 85 to 210 s each on 16 vCPUs (AMD EPYC, Intel Xeon).", "searches for saddles and their ends with a learned potential, and not DFT (133 atoms): 10 s on one shared H100.", "rev-vdW-DF2 force constants of an adsorbate by finite differences in our DFT code, 3 runs (133 atoms): 979 to 1,295 s each on 16 vCPUs (AMD EPYC, Intel Xeon)."]}